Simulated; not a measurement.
{"property": "migration barrier of a dopant or an impurity", "host": "ZnO", "host_structure": "wurtzite", "guest": "Be", "defect": "interstitial Be", "charge": 2, "unpaired_electrons": 0, "choice_of_charge": "Only this charge was tried. It needn't be the stable one at a given Fermi level.", "definition": "The highest point of the lowest path that was found on which the guest can travel without end in at least one direction, counted from the defect's lowest form (a form is a relaxed local minimum), at a fixed charge and spin. As for diffusion in equilibrium, the path needn't pass through that form, though a guest that starts there has to get out of it first. The guest may take a host atom's site while that atom stays beside it (within 3.3 Å for the lowest form, unless the path has a lower one, and about 4.7 Å on the way, or 0.3 Å more in the larger cell). It leaves out the energy to form the defect, and any trapping at others.", "method": "Plane-wave PAW DFT in our DFT code, on the host's r²SCAN lattice, with the supercell fixed and all atoms free. Forms were relaxed from many starts and joined by climbing-image elastic bands, in r²SCAN at 420 eV, in 96 sites with one mean-value k-point. The search then went on from its low forms and hops in 300 sites with one mean-value k-point. In all it took 134 relaxations and 100 bands in r²SCAN. r²SCAN's barrier is from single points on the deciding structures, at 520 eV with 2×2×2 k-points. HSE06's adds to each of those the change from r²SCAN to HSE06 in the 96-site cell, where both relaxed the forms and the bands. HSE06 had no search of its own. The barrier has no spin polarisation. Single points at 420 eV, with the searches' k-points, then tested the lowest form and the highest saddle against r²SCAN's triplet and, if that lay under 2.5 eV above, against a start with opposite spins. Warnings about magnetism can come from those. A charged cell has a uniform background, and no correction, which would nearly cancel in a barrier. There is no zero-point, thermal, spin–orbit or added dispersion term.", "known_errors": "Against measured barriers of interstitials, r²SCAN missed 13 in covalent semiconductors, mostly silicon, by 0.11 eV on average (at worst 0.75 too low); 5 of H, Li and He in TiO₂, SnO₂ and In₂O₃ by 0.42 eV on average (at worst 1.15 too low); and 10 loosely measured ones, most in nitrides, by 0.43 eV on average (at worst 1.15 too low). HSE06 did about as well. None was of a halogen or in HfO₂, ZrO₂ or Al₂O₃, and a measured barrier can include trapping or be along a harder direction. The search can miss a lower form or path. A second one, with other random starts and twice the effort, moved 3 of 97 barriers by over 0.1 eV. VASP, on the same structures, came within 0.02 eV of 18 r²SCAN barriers of closed-shell defects in hosts with a gap, on average, and 0.11 at worst.", "migration_barrier_eV": {"r2SCAN": 0.73, "HSE06": 0.77}, "r2SCAN_barrier_is_for_travel": "within the (0 0 1) plane", "directions": {"about": "These are r²SCAN's as relaxed, and those by extent count from form A. Directions and planes are in the conventional cell, and stand for their equivalents, which together may span more dimensions than one path does. All but the lowest had a lighter search, and so are upper bounds.", "r2SCAN_barriers_by_extent_of_travel_eV": {"within the (0 0 1) plane": 0.73, "in all three dimensions": 0.96}}, "path": {"about": "Structures and energies here are r²SCAN's as relaxed, before the final single points, and energies count from form A. A letter stands for all of a form's copies by symmetry, and a hop may be taken either way. Up to five of the lowest forms are listed, with those on the path. Other atoms than those named may lie well off their sites.", "forms": {"A": {"r2SCAN_energy_eV": 0.0, "is": "Be between the sites. Nearest to the guest are 3 O at 1.57 Å."}, "B": {"r2SCAN_energy_eV": 0.18, "is": "Be between the sites. Nearest to the guest are 3 O at 1.57 Å."}, "C": {"r2SCAN_energy_eV": 0.25, "is": "Be between the sites, with a displaced Zn atom 2.4 Å from it. Nearest to the guest are 4 O at 1.60 to 1.74 Å."}, "D": {"r2SCAN_energy_eV": 0.29, "is": "Be between the sites. Nearest to the guest are 4 O at 1.59 to 1.72 Å and 1 Zn at 2.09 Å."}, "E": {"r2SCAN_energy_eV": 0.5, "is": "Be on a site of Zn, with a displaced Zn atom 2.6 Å from it. Nearest to the guest are 4 O at 1.63 to 1.85 Å."}}, "hops": [{"hop": 1, "between": ["A", "B"], "largest_moves": "Be by 1.4 Å", "r2SCAN_energies_along_it_eV": [0.0, 0.18, 0.73, 0.34, 0.18], "is_the_highest": true}, {"hop": 2, "between": ["B", "C"], "largest_moves": "Zn by 1.1 Å and Be by 0.7 Å", "r2SCAN_energies_along_it_eV": [0.18, 0.23, 0.3, 0.26, 0.25]}], "a_sequence_of_hops_that_repeats": [1, 2, 2, 1], "at_the_highest_saddle": "Nearest to the guest are 2 O at 1.57 Å and 1 O at 2.00 Å."}, "r2SCAN_as_relaxed_by_sites_in_the_supercell_eV": {"96": 0.74, "300": 0.73, "96, for the larger cell's form and saddle": 0.74}, "structures": {"about": "The cells are the host's r²SCAN ones. The atoms are those within 4.5 Å of the guest, in Å from it, as r²SCAN relaxed them. The saddle needn't lie beside the lowest form.", "space_group": "P6_3mc (186)", "conventional_cell_ang": [[3.235, 0.0, 0.0], [-1.618, 2.802, 0.0], [0.0, 0.0, 5.211]], "supercell_ang": [[0.0, 0.0, -15.634], [8.088, -14.008, 0.0], [-8.088, -14.008, 0.0]], "lowest_form": ["Be 0.00 0.00 0.00", "O 0.00 1.57 0.14", "O 1.36 -0.78 0.14", "O -1.36 -0.78 0.14", "Zn 1.87 1.08 0.97", "Zn -1.87 1.08 0.97", "Zn 0.00 -2.16 0.97", "Zn 0.00 1.90 -1.95", "Zn 1.65 -0.95 -1.95", "Zn -1.65 -0.95 -1.95", "O -1.62 0.94 -2.45", "O 0.00 -1.87 -2.45", "O 1.62 0.94 -2.45", "O 1.63 0.94 2.85", "O -1.63 0.94 2.85", "O 0.00 -1.89 2.85", "Zn 0.00 3.73 0.77", "Zn 3.23 -1.87 0.77", "Zn -3.24 -1.87 0.77", "O 3.31 1.91 0.12", "O -3.31 1.91 0.12", "O 0.00 -3.83 0.12", "Zn 0.00 1.88 3.46", "Zn 1.62 -0.94 3.46", "Zn -1.63 -0.94 3.46", "Zn 3.26 1.88 -1.87", "Zn -3.26 1.88 -1.87", "Zn 0.00 -3.76 -1.87", "O 0.00 3.75 -2.44", "O 3.25 -1.88 -2.44", "O -3.25 -1.88 -2.44"], "highest_saddle": ["Be 0.00 0.00 0.00", "O 1.40 0.40 0.59", "O -1.40 0.40 0.59", "O 0.00 1.09 -1.67", "O 0.00 -2.04 0.52", "Zn 0.00 1.67 1.60", "Zn 1.85 0.36 -1.54", "Zn -1.85 0.36 -1.54", "Zn -1.71 -1.49 1.37", "Zn 1.71 -1.49 1.37", "Zn 0.00 -2.42 -1.45", "O 1.66 -1.50 -1.98", "O -1.66 -1.50 -1.98", "O 0.00 3.30 0.67", "Zn 0.00 3.13 -1.29", "O 0.00 1.38 3.44", "Zn -3.22 1.37 1.27", "Zn 3.22 1.37 1.27", "O 1.62 -1.43 3.30", "O -1.62 -1.43 3.30", "O -3.25 -2.37 0.64", "O 3.25 -2.37 0.64", "Zn 0.00 1.29 -3.87", "O 3.34 1.40 -1.98", "O -3.34 1.40 -1.98", "Zn 3.28 -2.43 -1.34", "Zn -3.28 -2.43 -1.34", "Zn 0.00 -4.15 1.23", "Zn 1.64 0.42 3.99", "Zn -1.65 0.42 3.99"]}, "warnings_in_any_run_including_those_set_aside": {"cutoff_below_recommended": "The cutoff of 420 eV is below the recommended 500 eV.", "neb_end_point": "The last end point is at least 0.039 eV higher than another geometry on the same side of the energy maximum, so the barrier from this end point is underestimated.", "lost_moment": "An atom or the cell lost its initial magnetic moment."}, "run_times": ["a first look at one charge, with several r²SCAN relaxations side by side, in our DFT code (97 atoms): 157 s on 16 vCPUs (AMD EPYC).", "a stretch of the search, which is many r²SCAN relaxations and elastic bands, in our DFT code, 4 runs (97 to 301 atoms): 1,049 to 6,464 s each on 16 vCPUs (AMD EPYC).", "r²SCAN single point, in our DFT code, 2 runs (97 atoms): 21 to 25 s each on 16 vCPUs (AMD EPYC).", "r²SCAN single point, at the higher cutoff and on the finer mesh, in our DFT code, 3 runs (301 atoms): 452 to 586 s each on 16 vCPUs (AMD EPYC).", "relaxations in r²SCAN and then in HSE06, in our DFT code, 2 runs (97 atoms): 109 to 112 s each on 16 vCPUs (AMD EPYC).", "elastic bands in r²SCAN and then in HSE06, with their ends' relaxations, in our DFT code (97 atoms): 366 s on 16 vCPUs (AMD EPYC).", "HSE06 single point, in our DFT code (97 atoms): 74 s on 16 vCPUs (AMD EPYC).", "r²SCAN single points that test a closed shell against spin-polarised states, in our DFT code (301 atoms): 628 s on 16 vCPUs (AMD EPYC).", "r²SCAN and HSE06 single points that test a closed shell against spin-polarised states, in our DFT code, 2 runs (97 atoms): 459 to 492 s each on 16 vCPUs (AMD EPYC)."]}